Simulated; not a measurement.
{"formula": "HoPSe4", "space_group": "P-1", "property": "band gap", "method": {"name": "HSE06, without phonons or spin–orbit coupling", "program": "our DFT code", "known_error": "In our tests on six semiconductors with 4f electrons in the core, HSE06's gap was narrower than the measured one, mostly an edge of absorption, by 0.35 eV on average and by up to 0.6."}, "notes": ["HSE06's band edges were sought on its k-mesh, at points where the ground state's bands lie at or near their edges, and where its own levels pointed to a narrower gap. So a place that symmetry doesn't fix is usually taken from those bands, and is only rough.", "Real 4f levels can lie within the gap, and absorb light below it.", "Coordinates of k are in the reciprocal axes of the conventional cell.", "The remaining notes are on the crystal's structure and ground state.", "Ho is calculated as trivalent, with its 4f electrons held in the core, so their moment and levels are left out. Its PAW file is pslibrary's, regenerated with an added f projector that was set by agreement with VASP."], "values": {"band_gap_eV": 1.96, "gap_type": "indirect", "valence_top_at": "near k = (−0.35, 0.04, 0.14)", "conduction_bottom_at": "near k = (0.07, 0.01, 0.3)", "least_direct_gap_eV": 2.04, "least_direct_gap_at": "near k = (0.08, 0.01, 0.37)"}, "structure": {"cell": {"a": 6.638, "b": 6.844, "c": 7.12, "alpha": 85.53, "beta": 87.93, "gamma": 83}, "sites": [["Ho", "2i", 0.2066, 0.2051, 0.0642], ["P", "2i", 0.3057, 0.7633, 0.7982], ["Se", "2i", 0.0837, 0.0295, 0.736], ["Se", "2i", 0.1119, 0.5263, 0.7617], ["Se", "2i", 0.3882, 0.7705, 0.0982], ["Se", "2i", 0.4263, 0.2578, 0.3846]], "relaxed_in": "r²SCAN+rVV10", "starting_structure": "a calculated one from the Open Quantum Materials Database"}, "ground_state": {"method": "r²SCAN+rVV10", "program": "our DFT code", "energy_above_hull_meV_per_atom": 0, "band_gap_eV": 1.43, "magnetic_order_without_4f_moments": "none"}, "run_times": {"this_property": ["Our DFT code, HSE06 single point with band energies (12 atoms, 48 k-points, bands at 8 k-points): 3.4 min on 32 vCPUs (Intel Xeon)."]}}